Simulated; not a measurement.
{"material": "amorphous Al₂O₃ on InGaSb₂", "family": "amorphous insulators on silicon, germanium and other cubic channels", "design": {"channel": "InGaSb2", "host": "Al", "guest": "Al", "share": 0.2, "nitrogen": 0}, "what": "one periodic stack of amorphous Al₂O₃ and InGaSb₂(001), with two interfaces", "formula": "Al80Ga24In24O132Sb40", "method": "A stack is periodic, with two abrupt interfaces on InGaSb₂(001), and has no native oxide, interlayer, hydrogen or fixed charge. Both of the channel's faces end in Ga and In. The insulator has just enough extra anions to take the electrons of the faces' cut bonds. The channel is an unstrained, ordered cell of eight atoms, and not a random alloy. The insulator was melted and quenched between the faces by the learned potential PET-MAD, with every mass set to 25 u, under restraints that keep the channel whole, its back bonds free of anions, the anions apart and the film unpolarised. Then r²SCAN relaxed it for up to about eight steps at one k-point, with the channel's inner planes held, and lined up the two sides by the potentials at their atoms. The insulator's edges are medians over 6 cells of the glass alone, which PET-MAD quenched and r²SCAN relaxed. They are from PBE0 with 1/ε∞ of exact exchange, in one snapshot of PET-MAD's zero-point and 300 K vibrations. The channel's edges are HSE06's at r²SCAN's lattice, with the valence edge raised as spin–orbit coupling raises r²SCAN's. The code is our DFT code, but for the channel's lattice and spin–orbit shift and the glass's ε∞, which are VASP's.", "check_against_measurements": {"summary": "This method failed its check, against internal photoemission from one group on 12 channels and photoemission from seven groups on silicon. Between channels, a change in the insulator's conduction edge over the channel's valence edge was 0.68 eV off (root mean square), where 0.5 was allowed and predicting no change gives 0.70. A change of insulator was 0.69 eV off for electrons, against 0.64, and 0.87 for holes, against 0.92. Without silica, both were about twice as far off as predicting no change. Against internal photoemission, the conduction edges of insulators other than silica lay 0.5 eV too low on silicon, on average, and 0.5 eV too high on germanium. Barriers for holes were 0.7 eV too high on average, and Al₂O₃'s and HfO₂'s on silicon 0.9 to 2.3 eV too high. Nine of the alloy channels weren't compared, SiGe among them. The channel's gap, which the barrier for electrons subtracts, is unchecked, as are the density, the permittivity and the bonds.", "properties": {}}, "caveats": ["The potential feels no long-range field, and it sets where the ions near the interface end up, and so the interface's dipole. Melting eight pairs again in r²SCAN moved their mean barriers by up to 0.7 eV, and the standard errors leave that out.", "A stack has a gap if r²SCAN gives it over 0.3 eV at its one k-point. The others are averaged in, and the mean is unsound if they are the majority.", "By our own rule, a cell is partly crystallised if its cations' strongest Bragg peak is over half a perfect crystal's. Glassy ones have 0.15 to 0.4 of it, and some lie between.", "The hybrid's gaps of these glasses can miss those of real films by about 2 eV either way. Silica's is 9.9 eV against a measured 8.9 (Afanas'ev and Stesmans, 2000)."], "caution": "Some of these results are doubtful; see the notes after them.", "this_stack": {"electron_barrier_ev": 3.214, "hole_barrier_ev": 3.916, "r2scan_gap_at_one_k_point_ev": 0.931}, "mean_of_all_stacks": {"electron_barrier_ev": 3.011, "hole_barrier_ev": 4.119, "percent_with_a_gap": 90.0}, "partly_crystallised": false, "strongest_bragg_peak_of_the_cations": 0.171, "mean_atom_of_the_channel_faces": {"bonds_to_insulator_anions": 2.312, "bonds_to_insulator_cations": 0.625, "bonds_along_the_face": 0.0, "share_with_under_four_bonds": 0.0}, "largest_force_left_ev_angstrom": 0.041, "quench_ps": 13.8, "structure_from_learned_potential": {"lattice_angstrom": [[12.697, 0.0, 0.0], [0.0, 12.697, 0.0], [0.0, 0.0, 33.305]], "sites_fractional": [["Ga", 0.0051, 0.9988, 0.47], ["In", 0.2688, 0.2619, 0.4721], ["Ga", 0.0557, 0.518, 0.4827], ["In", 0.2691, 0.7939, 0.4833], ["Ga", 0.4848, 0.9948, 0.4747], ["In", 0.6896, 0.2014, 0.4737], ["Ga", 0.4767, 0.4679, 0.4691], ["In", 0.7793, 0.7823, 0.4687], ["Sb", 0.1226, 0.3798, 0.4281], ["Sb", 0.379, 0.1187, 0.425], ["Sb", 0.1253, 0.8734, 0.427], ["Sb", 0.3788, 0.6316, 0.4302], ["Sb", 0.6171, 0.3672, 0.4253], ["Sb", 0.8814, 0.136, 0.4317], ["Sb", 0.6111, 0.8761, 0.4279], ["Sb", 0.8947, 0.6157, 0.4351], ["Ga", 0.9977, 0.2539, 0.382], ["In", 0.248, 0.9983, 0.3782], ["Ga", 0.9982, 0.7438, 0.3828], ["In", 0.2554, 0.5072, 0.3804], ["Ga", 0.4978, 0.2473, 0.3795], ["In", 0.7534, 0.0041, 0.3823], ["Ga", 0.4979, 0.7439, 0.3813], ["In", 0.7557, 0.5041, 0.3828], ["Sb", 0.1164, 0.125, 0.3336], ["Sb", 0.3836, 0.375, 0.3336], ["Sb", 0.1164, 0.625, 0.3336], ["Sb", 0.3836, 0.875, 0.3336], ["Sb", 0.6164, 0.125, 0.3336], ["Sb", 0.8836, 0.375, 0.3336], ["Sb", 0.6164, 0.625, 0.3336], ["Sb", 0.8836, 0.875, 0.3336], ["Ga", 0.0, 0.0, 0.2859], ["In", 0.25, 0.25, 0.2859], ["Ga", 0.0, 0.5, 0.2859], ["In", 0.25, 0.75, 0.2859], ["Ga", 0.5, 0.0, 0.2859], ["In", 0.75, 0.25, 0.2859], ["Ga", 0.5, 0.5, 0.2859], ["In", 0.75, 0.75, 0.2859], ["Sb", 0.1164, 0.375, 0.2383], ["Sb", 0.3836, 0.125, 0.2383], ["Sb", 0.1164, 0.875, 0.2383], ["Sb", 0.3836, 0.625, 0.2383], ["Sb", 0.6164, 0.375, 0.2383], ["Sb", 0.8836, 0.125, 0.2383], ["Sb", 0.6164, 0.875, 0.2383], ["Sb", 0.8836, 0.625, 0.2383], ["Ga", 0.0, 0.25, 0.1906], ["In", 0.25, 0.0, 0.1906], ["Ga", 0.0, 0.75, 0.1906], ["In", 0.25, 0.5, 0.1906], ["Ga", 0.5, 0.25, 0.1906], ["In", 0.75, 0.0, 0.1906], ["Ga", 0.5, 0.75, 0.1906], ["In", 0.75, 0.5, 0.1906], ["Sb", 0.1164, 0.125, 0.143], ["Sb", 0.3836, 0.375, 0.143], ["Sb", 0.1164, 0.625, 0.143], ["Sb", 0.3836, 0.875, 0.143], ["Sb", 0.6164, 0.125, 0.143], ["Sb", 0.8836, 0.375, 0.143], ["Sb", 0.6164, 0.625, 0.143], ["Sb", 0.8836, 0.875, 0.143], ["Ga", 0.999, 0.0043, 0.0973], ["In", 0.2483, 0.2522, 0.0934], ["Ga", 0.0101, 0.4932, 0.0959], ["In", 0.2532, 0.7456, 0.092], ["Ga", 0.4985, 0.0047, 0.0948], ["In", 0.741, 0.2576, 0.0943], ["Ga", 0.5023, 0.4922, 0.094], ["In", 0.7486, 0.7515, 0.096], ["Sb", 0.1376, 0.392, 0.0431], ["Sb", 0.385, 0.1301, 0.043], ["Sb", 0.119, 0.891, 0.0492], ["Sb", 0.3782, 0.6044, 0.0439], ["Sb", 0.6208, 0.3829, 0.0439], ["Sb", 0.8908, 0.1366, 0.0506], ["Sb", 0.6169, 0.8813, 0.0486], ["Sb", 0.891, 0.6234, 0.0531], ["Ga", 0.9851, 0.2888, 0.007], ["In", 0.2512, 0.0038, 0.9947], ["Ga", 0.9862, 0.772, 0.0091], ["In", 0.2977, 0.4615, 0.9753], ["Ga", 0.4849, 0.262, 0.9881], ["In", 0.7841, 0.986, 0.0076], ["Ga", 0.512, 0.7314, 0.008], ["In", 0.7452, 0.5622, 0.9947], ["Al", 0.1335, 0.4998, 0.9092], ["O", 0.512, 0.4861, 0.521], ["O", 0.0226, 0.4179, 0.884], ["O", 0.0806, 0.1547, 0.5974], ["O", 0.4653, 0.8032, 0.7873], ["O", 0.8605, 0.4322, 0.6994], ["O", 0.8312, 0.3657, 0.9088], ["O", 0.9598, 0.7859, 0.6396], ["O", 0.2611, 0.3916, 0.7566], ["Al", 0.0658, 0.5282, 0.5863], ["O", 0.348, 0.978, 0.9399], ["Al", 0.8119, 0.8189, 0.9437], ["Al", 0.1086, 0.5386, 0.6964], ["Al", 0.2706, 0.6788, 0.8678], ["O", 0.6806, 0.4317, 0.9616], ["O", 0.9914, 0.6195, 0.701], ["Al", 0.1776, 0.3811, 0.549], ["O", 0.4729, 0.7758, 0.9547], ["Al", 0.8493, 0.9887, 0.7734], ["O", 0.4816, 0.2456, 0.5606], ["O", 0.0734, 0.8831, 0.7744], ["O", 0.1729, 0.2517, 0.5286], ["Al", 0.249, 0.4046, 0.6417], ["Al", 0.5051, 0.6073, 0.8639], ["Al", 0.5674, 0.4326, 0.931], ["O", 0.023, 0.5094, 0.9483], ["O", 0.1468, 0.6052, 0.8697], ["O", 0.5783, 0.7414, 0.5459], ["Al", 0.5993, 0.3864, 0.742], ["O", 0.2358, 0.5869, 0.7158], ["Al", 0.0006, 0.9291, 0.6531], ["Al", 0.9716, 0.5723, 0.7556], ["O", 0.8986, 0.8263, 0.8994], ["O", 0.0388, 0.1332, 0.8213], ["O", 0.2201, 0.5816, 0.9444], ["O", 0.7797, 0.8032, 0.5325], ["Al", 0.4375, 0.807, 0.6346], ["O", 0.9325, 0.9399, 0.8186], ["O", 0.0173, 0.0796, 0.6716], ["Al", 0.8805, 0.2938, 0.7094], ["Al", 0.4976, 0.9336, 0.8049], ["O", 0.6569, 0.4316, 0.6969], ["O", 0.7548, 0.704, 0.8403], ["Al", 0.7761, 0.0882, 0.9203], ["O", 0.9507, 0.2907, 0.6572], ["Al", 0.0513, 0.1305, 0.7214], ["Al", 0.4642, 0.2773, 0.6147], ["O", 0.5558, 0.5573, 0.9103], ["O", 0.7822, 0.0778, 0.8085], ["O", 0.0653, 0.4577, 0.5347], ["O", 0.4628, 0.1524, 0.6438], ["O", 0.8152, 0.0211, 0.5586], ["O", 0.0623, 0.0296, 0.5242], ["O", 0.6069, 0.2411, 0.7491], ["O", 0.0006, 0.2636, 0.7317], ["O", 0.6499, 0.1208, 0.6007], ["Al", 0.3739, 0.9589, 0.5598], ["Al", 0.5371, 0.0484, 0.6259], ["Al", 0.8294, 0.1618, 0.554], ["O", 0.2434, 0.1623, 0.9525], ["O", 0.6793, 0.269, 0.8237], ["O", 0.1443, 0.638, 0.6537], ["O", 0.8758, 0.8523, 0.991], ["O", 0.209, 0.3832, 0.9261], ["O", 0.99, 0.7413, 0.8346], ["Al", 0.5741, 0.1414, 0.5513], ["Al", 0.7233, 0.2353, 0.6309], ["Al", 0.3764, 0.143, 0.8278], ["O", 0.5735, 0.0914, 0.5001], ["O", 0.5007, 0.1645, 0.8522], ["O", 0.3482, 0.6863, 0.5202], ["Al", 0.181, 0.0579, 0.6147], ["O", 0.1164, 0.6464, 0.4905], ["O", 0.7724, 0.3767, 0.6251], ["Al", 0.0478, 0.0069, 0.7977], ["Al", 0.0879, 0.6334, 0.818], ["O", 0.9706, 0.5049, 0.6222], ["O", 0.2629, 0.8117, 0.9824], ["Al", 0.4484, 0.7288, 0.5535], ["Al", 0.1554, 0.2532, 0.9295], ["Al", 0.9704, 0.7993, 0.7864], ["Al", 0.3491, 0.112, 0.923], ["Al", 0.527, 0.6773, 0.7796], ["O", 0.7556, 0.9183, 0.8582], ["O", 0.8902, 0.9149, 0.4835], ["O", 0.5769, 0.9121, 0.8461], ["O", 0.2552, 0.0814, 0.6555], ["O", 0.4322, 0.2433, 0.7942], ["O", 0.2834, 0.7864, 0.8325], ["Al", 0.7583, 0.5156, 0.7211], ["Al", 0.7602, 0.0164, 0.6101], ["O", 0.4078, 0.3371, 0.4874], ["Al", 0.1933, 0.7164, 0.953], ["O", 0.7634, 0.2166, 0.6824], ["O", 0.1632, 0.9889, 0.8316], ["O", 0.6147, 0.6545, 0.9805], ["O", 0.5746, 0.59, 0.8188], ["Al", 0.4392, 0.3783, 0.54], ["O", 0.0838, 0.8536, 0.6908], ["Al", 0.1725, 0.1279, 0.8451], ["O", 0.411, 0.6217, 0.585], ["Al", 0.7698, 0.3265, 0.9546], ["O", 0.7512, 0.1922, 0.9529], ["Al", 0.2512, 0.1392, 0.749], ["O", 0.4, 0.8344, 0.5841], ["O", 0.1014, 0.1966, 0.8852], ["O", 0.7868, 0.4749, 0.8407], ["Al", 0.4556, 0.5273, 0.6179], ["O", 0.2497, 0.1657, 0.8011], ["Al", 0.5805, 0.7004, 0.9301], ["Al", 0.0671, 0.165, 0.5434], ["O", 0.5948, 0.3009, 0.6336], ["Al", 0.2882, 0.533, 0.7602], ["O", 0.5724, 0.7464, 0.6396], ["Al", 0.2636, 0.9116, 0.8117], ["Al", 0.5647, 0.1993, 0.8011], ["Al", 0.6512, 0.4204, 0.6457], ["O", 0.5446, 0.7329, 0.8785], ["Al", 0.9266, 0.49, 0.8549], ["O", 0.6682, 0.0145, 0.659], ["Al", 0.8859, 0.9431, 0.8688], ["O", 0.3728, 0.5935, 0.861], ["O", 0.7076, 0.2088, 0.5361], ["O", 0.8398, 0.6719, 0.9576], ["O", 0.1635, 0.4141, 0.5997], ["Al", 0.5694, 0.1973, 0.895], ["O", 0.0617, 0.4701, 0.741], ["Al", 0.044, 0.7223, 0.673], ["Al", 0.7169, 0.5809, 0.8045], ["O", 0.9644, 0.8553, 0.5642], ["O", 0.338, 0.5178, 0.6477], ["O", 0.1608, 0.8188, 0.5354], ["O", 0.688, 0.4741, 0.7668], ["O", 0.4481, 0.408, 0.5941], ["O", 0.3864, 0.923, 0.5074], ["Al", 0.1005, 0.9244, 0.5601], ["O", 0.8408, 0.1622, 0.6094], ["O", 0.0406, 0.6873, 0.7686], ["O", 0.687, 0.8939, 0.6023], ["Al", 0.7147, 0.1714, 0.7285], ["Al", 0.9596, 0.6287, 0.9389], ["O", 0.4959, 0.9272, 0.649], ["O", 0.8982, 0.0749, 0.8896], ["O", 0.402, 0.6242, 0.7645], ["O", 0.6739, 0.106, 0.8845], ["Al", 0.9749, 0.1719, 0.6338], ["O", 0.4755, 0.1763, 0.9355], ["O", 0.6928, 0.7824, 0.9195], ["O", 0.7733, 0.9676, 0.9452], ["O", 0.2683, 0.7645, 0.9104], ["Al", 0.3071, 0.5793, 0.5515], ["Al", 0.7597, 0.7356, 0.7315], ["O", 0.9888, 0.532, 0.811], ["O", 0.3752, 0.9992, 0.811], ["Al", 0.627, 0.8724, 0.6523], ["O", 0.3643, 0.1909, 0.7232], ["O", 0.6539, 0.6964, 0.762], ["Al", 0.8964, 0.4154, 0.6462], ["O", 0.4862, 0.0352, 0.574], ["O", 0.1828, 0.61, 0.5703], ["O", 0.9923, 0.6506, 0.5669], ["Al", 0.8002, 0.2154, 0.8047], ["Al", 0.2791, 0.6337, 0.6689], ["Al", 0.9592, 0.3892, 0.9329], ["Al", 0.9714, 0.1794, 0.8637], ["O", 0.8112, 0.2473, 0.7543], ["O", 0.3002, 0.4436, 0.5389], ["O", 0.7396, 0.6322, 0.689], ["O", 0.5807, 0.0547, 0.7954], ["O", 0.1685, 0.0318, 0.7392], ["O", 0.2684, 0.847, 0.7602], ["Al", 0.3436, 0.1746, 0.6702], ["O", 0.9664, 0.0505, 0.754], ["O", 0.0538, 0.7217, 0.9599], ["O", 0.3514, 0.7442, 0.6643], ["Al", 0.6875, 0.7812, 0.5703], ["O", 0.1707, 0.2167, 0.7195], ["Al", 0.6707, 0.0208, 0.8395], ["O", 0.8721, 0.2658, 0.8452], ["Al", 0.7476, 0.3504, 0.8634], ["O", 0.156, 0.4112, 0.6802], ["O", 0.7618, 0.0378, 0.733], ["O", 0.4671, 0.4104, 0.7404], ["O", 0.09, 0.9508, 0.6131], ["O", 0.8505, 0.8388, 0.7572], ["O", 0.3003, 0.1311, 0.8734], ["Al", 0.7714, 0.9653, 0.6897], ["O", 0.7159, 0.8382, 0.6934], ["O", 0.8611, 0.9685, 0.6489], ["Al", 0.3536, 0.8384, 0.9423], ["Al", 0.3213, 0.7303, 0.7844], ["Al", 0.8797, 0.7182, 0.8642], ["O", 0.0315, 0.2752, 0.9527], ["O", 0.5941, 0.5406, 0.6305], ["O", 0.7691, 0.6988, 0.6034], ["Al", 0.1566, 0.8932, 0.7338], ["Al", 0.1047, 0.6936, 0.5396], ["O", 0.2441, 0.0051, 0.5709], ["O", 0.4522, 0.3882, 0.9584], ["O", 0.3341, 0.2952, 0.6427], ["Al", 0.677, 0.6531, 0.6426], ["O", 0.8314, 0.6069, 0.757], ["O", 0.6193, 0.3316, 0.8966], ["Al", 0.9114, 0.7391, 0.5933], ["Al", 0.662, 0.8078, 0.8663], ["O", 0.2229, 0.6194, 0.7957], ["O", 0.9189, 0.603, 0.8885], ["Al", 0.1236, 0.3473, 0.7286], ["Al", 0.3803, 0.3137, 0.753], ["O", 0.9423, 0.21, 0.5338], ["Al", 0.8663, 0.9105, 0.5348], ["O", 0.8795, 0.3718, 0.9827]]}, "structure_after_r2scan": {"lattice_angstrom": [[12.697, 0.0, 0.0], [0.0, 12.697, 0.0], [0.0, 0.0, 33.305]], "sites_fractional": [["Ga", 0.0032, 0.9995, 0.471], ["In", 0.2703, 0.2614, 0.4728], ["Ga", 0.0541, 0.5204, 0.4834], ["In", 0.2647, 0.7876, 0.4833], ["Ga", 0.4863, 0.9927, 0.4761], ["In", 0.6906, 0.2017, 0.4748], ["Ga", 0.478, 0.4673, 0.4702], ["In", 0.7804, 0.7817, 0.4702], ["Sb", 0.1231, 0.3798, 0.4294], ["Sb", 0.3799, 0.1174, 0.4264], ["Sb", 0.1229, 0.874, 0.4277], ["Sb", 0.3816, 0.6316, 0.4313], ["Sb", 0.6157, 0.3646, 0.4258], ["Sb", 0.881, 0.1373, 0.4325], ["Sb", 0.6118, 0.873, 0.4293], ["Sb", 0.8943, 0.6169, 0.4357], ["Ga", 0.9988, 0.2548, 0.3821], ["In", 0.2476, 0.9979, 0.3789], ["Ga", 0.998, 0.744, 0.3828], ["In", 0.2557, 0.5076, 0.3814], ["Ga", 0.4965, 0.246, 0.3794], ["In", 0.7529, 0.0031, 0.3831], ["Ga", 0.4978, 0.7438, 0.3811], ["In", 0.7549, 0.5023, 0.3834], ["Sb", 0.1164, 0.125, 0.3336], ["Sb", 0.3836, 0.375, 0.3336], ["Sb", 0.1164, 0.625, 0.3336], ["Sb", 0.3836, 0.875, 0.3336], ["Sb", 0.6164, 0.125, 0.3336], ["Sb", 0.8836, 0.375, 0.3336], ["Sb", 0.6164, 0.625, 0.3336], ["Sb", 0.8836, 0.875, 0.3336], ["Ga", 0.0, 0.0, 0.2859], ["In", 0.25, 0.25, 0.2859], ["Ga", 0.0, 0.5, 0.2859], ["In", 0.25, 0.75, 0.2859], ["Ga", 0.5, 0.0, 0.2859], ["In", 0.75, 0.25, 0.2859], ["Ga", 0.5, 0.5, 0.2859], ["In", 0.75, 0.75, 0.2859], ["Sb", 0.1164, 0.375, 0.2383], ["Sb", 0.3836, 0.125, 0.2383], ["Sb", 0.1164, 0.875, 0.2383], ["Sb", 0.3836, 0.625, 0.2383], ["Sb", 0.6164, 0.375, 0.2383], ["Sb", 0.8836, 0.125, 0.2383], ["Sb", 0.6164, 0.875, 0.2383], ["Sb", 0.8836, 0.625, 0.2383], ["Ga", 0.0, 0.25, 0.1906], ["In", 0.25, 0.0, 0.1906], ["Ga", 0.0, 0.75, 0.1906], ["In", 0.25, 0.5, 0.1906], ["Ga", 0.5, 0.25, 0.1906], ["In", 0.75, 0.0, 0.1906], ["Ga", 0.5, 0.75, 0.1906], ["In", 0.75, 0.5, 0.1906], ["Sb", 0.1164, 0.125, 0.143], ["Sb", 0.3836, 0.375, 0.143], ["Sb", 0.1164, 0.625, 0.143], ["Sb", 0.3836, 0.875, 0.143], ["Sb", 0.6164, 0.125, 0.143], ["Sb", 0.8836, 0.375, 0.143], ["Sb", 0.6164, 0.625, 0.143], ["Sb", 0.8836, 0.875, 0.143], ["Ga", 0.9975, 0.0059, 0.0972], ["In", 0.2489, 0.2514, 0.0931], ["Ga", 0.0083, 0.495, 0.096], ["In", 0.2496, 0.7488, 0.0921], ["Ga", 0.4984, 0.0047, 0.095], ["In", 0.74, 0.2587, 0.0943], ["Ga", 0.4973, 0.496, 0.0941], ["In", 0.7481, 0.7517, 0.096], ["Sb", 0.1334, 0.3892, 0.0431], ["Sb", 0.3843, 0.1269, 0.0428], ["Sb", 0.1132, 0.8902, 0.0486], ["Sb", 0.3715, 0.6049, 0.0437], ["Sb", 0.6154, 0.3837, 0.0443], ["Sb", 0.8865, 0.1348, 0.0501], ["Sb", 0.6129, 0.8794, 0.0484], ["Sb", 0.8874, 0.621, 0.0527], ["Ga", 0.9794, 0.2864, 0.0072], ["In", 0.2468, 0.0024, 0.9953], ["Ga", 0.9799, 0.7703, 0.009], ["In", 0.2887, 0.4597, 0.9766], ["Ga", 0.4791, 0.2603, 0.9883], ["In", 0.7774, 0.9843, 0.0079], ["Ga", 0.5061, 0.731, 0.0083], ["In", 0.7362, 0.5584, 0.9965], ["Al", 0.1266, 0.4986, 0.9099], ["O", 0.5139, 0.4847, 0.522], ["O", 0.0164, 0.4169, 0.8847], ["O", 0.0798, 0.1548, 0.5985], ["O", 0.4609, 0.8028, 0.7883], ["O", 0.8579, 0.4312, 0.7008], ["O", 0.8251, 0.3628, 0.9096], ["O", 0.9584, 0.7855, 0.6396], ["O", 0.2577, 0.3917, 0.758], ["Al", 0.065, 0.5271, 0.5868], ["O", 0.3424, 0.9767, 0.9404], ["Al", 0.8053, 0.8168, 0.9443], ["Al", 0.1062, 0.5383, 0.6971], ["Al", 0.2644, 0.6768, 0.8676], ["O", 0.6746, 0.4304, 0.9613], ["O", 0.9887, 0.6192, 0.7015], ["Al", 0.1775, 0.3811, 0.5493], ["O", 0.4665, 0.7738, 0.9551], ["Al", 0.8445, 0.9878, 0.7743], ["O", 0.4819, 0.2454, 0.5615], ["O", 0.0693, 0.882, 0.7754], ["O", 0.1731, 0.2512, 0.5294], ["Al", 0.2475, 0.4042, 0.6426], ["Al", 0.4988, 0.6049, 0.8643], ["Al", 0.5608, 0.4302, 0.9314], ["O", 0.0155, 0.5076, 0.9491], ["O", 0.1405, 0.6035, 0.8703], ["O", 0.577, 0.7436, 0.5459], ["Al", 0.5961, 0.3845, 0.7425], ["O", 0.233, 0.5867, 0.7169], ["Al", 0.999, 0.9288, 0.6534], ["Al", 0.967, 0.5716, 0.7558], ["O", 0.892, 0.8247, 0.9001], ["O", 0.0336, 0.1323, 0.8221], ["O", 0.2122, 0.58, 0.9454], ["O", 0.781, 0.8021, 0.5339], ["Al", 0.4361, 0.8066, 0.6355], ["O", 0.9282, 0.9385, 0.8195], ["O", 0.015, 0.0794, 0.6725], ["Al", 0.8772, 0.2923, 0.7105], ["Al", 0.4923, 0.933, 0.806], ["O", 0.6541, 0.4293, 0.6975], ["O", 0.7485, 0.7013, 0.841], ["Al", 0.7699, 0.0867, 0.9211], ["O", 0.949, 0.2901, 0.6587], ["Al", 0.0471, 0.1298, 0.7225], ["Al", 0.4635, 0.2771, 0.6155], ["O", 0.5483, 0.555, 0.9109], ["O", 0.7769, 0.0757, 0.8095], ["O", 0.0655, 0.4585, 0.5353], ["O", 0.4622, 0.1521, 0.6448], ["O", 0.8153, 0.021, 0.5597], ["O", 0.0614, 0.0295, 0.525], ["O", 0.603, 0.2389, 0.7497], ["O", 0.9968, 0.2632, 0.7334], ["O", 0.6495, 0.1202, 0.6015], ["Al", 0.3733, 0.9582, 0.5604], ["Al", 0.536, 0.0478, 0.6266], ["Al", 0.8295, 0.1617, 0.5549], ["O", 0.238, 0.1607, 0.9534], ["O", 0.674, 0.2667, 0.8244], ["O", 0.1429, 0.6386, 0.655], ["O", 0.8692, 0.851, 0.9917], ["O", 0.2026, 0.3819, 0.927], ["O", 0.9839, 0.7395, 0.8354], ["Al", 0.5741, 0.1407, 0.5522], ["Al", 0.7227, 0.2349, 0.6317], ["Al", 0.3708, 0.1431, 0.8284], ["O", 0.5751, 0.0907, 0.501], ["O", 0.4955, 0.1618, 0.8528], ["O", 0.347, 0.6855, 0.5212], ["Al", 0.1805, 0.0575, 0.6155], ["O", 0.1185, 0.6473, 0.4919], ["O", 0.772, 0.3767, 0.6263], ["Al", 0.0432, 0.0059, 0.7986], ["Al", 0.0817, 0.6322, 0.8186], ["O", 0.9719, 0.5024, 0.6233], ["O", 0.2568, 0.8105, 0.9822], ["Al", 0.4473, 0.7293, 0.554], ["Al", 0.1501, 0.2514, 0.9302], ["Al", 0.9657, 0.7986, 0.7873], ["Al", 0.3433, 0.1108, 0.9235], ["Al", 0.5226, 0.6769, 0.7802], ["O", 0.7499, 0.9152, 0.8581], ["O", 0.8886, 0.9151, 0.4844], ["O", 0.5697, 0.9114, 0.8478], ["O", 0.2544, 0.0808, 0.6565], ["O", 0.4281, 0.2434, 0.7951], ["O", 0.2785, 0.7864, 0.8332], ["Al", 0.7544, 0.514, 0.722], ["Al", 0.7589, 0.0157, 0.611], ["O", 0.4084, 0.3365, 0.4884], ["Al", 0.1869, 0.7154, 0.9529], ["O", 0.7615, 0.2155, 0.6833], ["O", 0.1585, 0.9885, 0.8325], ["O", 0.6076, 0.6522, 0.9812], ["O", 0.5695, 0.5884, 0.8193], ["Al", 0.4398, 0.3779, 0.5409], ["O", 0.0796, 0.8534, 0.6917], ["Al", 0.1671, 0.1276, 0.8457], ["O", 0.4112, 0.6215, 0.5857], ["Al", 0.7633, 0.3247, 0.9552], ["O", 0.7444, 0.1901, 0.9541], ["Al", 0.2469, 0.1394, 0.7497], ["O", 0.3987, 0.834, 0.5851], ["O", 0.0956, 0.1938, 0.8862], ["O", 0.781, 0.4732, 0.8416], ["Al", 0.4541, 0.5272, 0.6188], ["O", 0.2446, 0.1661, 0.8018], ["Al", 0.5739, 0.6981, 0.9305], ["Al", 0.067, 0.165, 0.5442], ["O", 0.5942, 0.3004, 0.6341], ["Al", 0.2831, 0.533, 0.7616], ["O", 0.5709, 0.7457, 0.64], ["Al", 0.2588, 0.9116, 0.8122], ["Al", 0.5599, 0.1971, 0.8017], ["Al", 0.6503, 0.4198, 0.6462], ["O", 0.5384, 0.7304, 0.8789], ["Al", 0.9208, 0.4887, 0.8554], ["O", 0.6672, 0.0133, 0.6597], ["Al", 0.8797, 0.9412, 0.8694], ["O", 0.3667, 0.5915, 0.8613], ["O", 0.7076, 0.2085, 0.5371], ["O", 0.8332, 0.6704, 0.9592], ["O", 0.1636, 0.4131, 0.6002], ["Al", 0.5637, 0.1949, 0.8955], ["O", 0.0588, 0.4701, 0.7417], ["Al", 0.041, 0.7219, 0.6734], ["Al", 0.7116, 0.5784, 0.8055], ["O", 0.965, 0.8546, 0.5648], ["O", 0.3361, 0.5177, 0.6487], ["O", 0.1608, 0.8187, 0.5364], ["O", 0.684, 0.4725, 0.7675], ["O", 0.4459, 0.4079, 0.5951], ["O", 0.3871, 0.9221, 0.5083], ["Al", 0.1013, 0.9247, 0.5607], ["O", 0.8407, 0.1627, 0.6104], ["O", 0.0354, 0.6865, 0.7695], ["O", 0.686, 0.8933, 0.6029], ["Al", 0.711, 0.1698, 0.729], ["Al", 0.9519, 0.6267, 0.9398], ["O", 0.4951, 0.9266, 0.6498], ["O", 0.8921, 0.0728, 0.8905], ["O", 0.3971, 0.6237, 0.7659], ["O", 0.6682, 0.1035, 0.8853], ["Al", 0.9742, 0.1721, 0.6347], ["O", 0.4699, 0.1752, 0.9361], ["O", 0.6862, 0.7806, 0.9202], ["O", 0.7668, 0.966, 0.9458], ["O", 0.263, 0.7615, 0.9105], ["Al", 0.3059, 0.5795, 0.5527], ["Al", 0.7557, 0.7341, 0.7322], ["O", 0.9832, 0.5306, 0.8117], ["O", 0.3703, 0.999, 0.8118], ["Al", 0.6259, 0.8716, 0.6527], ["O", 0.3604, 0.1905, 0.7242], ["O", 0.6487, 0.6961, 0.7622], ["Al", 0.8958, 0.415, 0.6476], ["O", 0.4853, 0.0349, 0.5749], ["O", 0.1818, 0.61, 0.5718], ["O", 0.9908, 0.6493, 0.5676], ["Al", 0.795, 0.213, 0.8056], ["Al", 0.2774, 0.6337, 0.6702], ["Al", 0.9528, 0.3872, 0.9335], ["Al", 0.9659, 0.1774, 0.8645], ["O", 0.8071, 0.245, 0.7553], ["O", 0.2997, 0.4443, 0.5392], ["O", 0.7364, 0.6304, 0.6899], ["O", 0.5761, 0.052, 0.796], ["O", 0.1635, 0.0318, 0.7407], ["O", 0.2642, 0.8469, 0.7609], ["Al", 0.3427, 0.1743, 0.671], ["O", 0.962, 0.0494, 0.7549], ["O", 0.0471, 0.7206, 0.96], ["O", 0.3517, 0.7429, 0.6658], ["Al", 0.6862, 0.7805, 0.571], ["O", 0.1665, 0.2165, 0.7203], ["Al", 0.665, 0.0184, 0.8402], ["O", 0.8665, 0.2634, 0.8461], ["Al", 0.7418, 0.3483, 0.8641], ["O", 0.1543, 0.411, 0.6811], ["O", 0.7573, 0.0359, 0.7338], ["O", 0.4643, 0.4088, 0.7407], ["O", 0.0892, 0.9509, 0.6138], ["O", 0.8458, 0.8375, 0.7583], ["O", 0.2948, 0.1319, 0.8741], ["Al", 0.7703, 0.9638, 0.6904], ["O", 0.7145, 0.8365, 0.6937], ["O", 0.8598, 0.9676, 0.6493], ["Al", 0.3477, 0.8368, 0.9422], ["Al", 0.3173, 0.7306, 0.7851], ["Al", 0.8732, 0.7166, 0.8648], ["O", 0.0262, 0.2738, 0.9533], ["O", 0.5926, 0.5399, 0.6314], ["O", 0.7675, 0.698, 0.6043], ["Al", 0.1521, 0.893, 0.7348], ["Al", 0.1039, 0.6941, 0.5411], ["O", 0.2437, 0.005, 0.5717], ["O", 0.4465, 0.3867, 0.9598], ["O", 0.3333, 0.295, 0.6438], ["Al", 0.6754, 0.6525, 0.6433], ["O", 0.8269, 0.6057, 0.7578], ["O", 0.6131, 0.3291, 0.8971], ["Al", 0.9097, 0.739, 0.5934], ["Al", 0.6553, 0.8058, 0.8669], ["O", 0.2173, 0.6197, 0.7968], ["O", 0.9121, 0.6014, 0.8892], ["Al", 0.1199, 0.347, 0.7293], ["Al", 0.3765, 0.3139, 0.7539], ["O", 0.9422, 0.2099, 0.5348], ["Al", 0.8668, 0.9106, 0.5358], ["O", 0.8734, 0.3691, 0.9835]]}, "definitions": "The barrier for holes is the channel's valence edge less the insulator's, and that for electrons is the insulator's conduction edge less the channel's. By our own rule, the glass's valence edge passes over one filled level for every 20 anions, which in oxides usually puts it 0.2 to 0.7 eV under the highest, and with nitrogen can put it further. Its conduction edge passes over up to as many empty levels that are spread over fewer than ten atoms.", "notes_on_the_results": {"caveats": ["The channel has next to no gap in this calculation, and any that the real one has would lower the barrier for electrons."]}, "run_times": ["r²SCAN and HSE06 on the channel's crystal in our DFT code (8 atoms): 296 s on 16 vCPUs (Intel Xeon).", "melt, quench and vibrations of the glass with PET-MAD, 6 runs (125 atoms): 1,840 to 2,189 s each on 4 vCPUs (Intel Xeon).", "r²SCAN relaxation of the glass in our DFT code, 6 runs (125 atoms): 111 to 282 s each on 16 vCPUs (AMD EPYC, Intel Xeon).", "levels of the glass in our DFT code, once with HSE06 and twice with dielectric-dependent PBE0, 6 runs (125 atoms): 141 to 354 s each on 16 vCPUs (AMD EPYC, Intel Xeon).", "melt and quench of the insulator on the channel with PET-MAD, 10 runs (300 atoms): 671 to 3,000 s each on 16 vCPUs (AMD EPYC, Intel Xeon).", "r²SCAN relaxation of the stack in our DFT code, 10 runs (300 atoms): 267 to 737 s each on 16 vCPUs (AMD EPYC, Intel Xeon)."]}